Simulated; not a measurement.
{"formula": "NH4MnPO4·H2O", "space_group": "Pnma", "property": "magnetic ground state among collinear orders", "method": {"name": "r²SCAN+U+rVV10 (U = 1.7 eV on Mn)", "program": "dft", "known_error": "On oxides and halides with a U in our tests, it told rightly whether a magnet has a net moment or is an antiferromagnet in 158 of 184, missed measured ordered moments by 0.3 μB on average, and gave an order to 10 of 11 that really have none. Its competing phases and elements may have used one too. Put on one zero, their energies agreed within 0.13 meV per atom in nine of ten, but about one magnetic run in fifty ended in another state."}, "notes": ["The moments are spins alone, and a site's is that within a sphere whose radius is about 0.4 of its atom's shortest bond.", "In our tests on oxides of divalent Mn or Ni, the gap in r²SCAN with a U was mostly too narrow, by up to 1.8 eV."], "caution": "Some of these results are doubtful; see the notes after them.", "structure": {"cell": {"a": 17.586, "b": 5.703, "c": 4.826}, "sites": [["N", "4c", 0.0139, 0.25, 0.2461], ["H", "4c", 0.4785, 0.25, 0.4275], ["H", "4c", 0.4822, 0.25, 0.0706], ["H", "8d", 0.0469, 0.1013, 0.2433], ["H", "8d", 0.1506, 0.1141, 0.8178], ["Mn", "4c", 0.2377, 0.25, 0.3738], ["P", "4c", 0.3504, 0.25, 0.8062], ["O", "4c", 0.1441, 0.25, 0.6968], ["O", "4c", 0.3347, 0.25, 0.1158], ["O", "4c", 0.4367, 0.25, 0.7533], ["O", "8d", 0.1867, 0.5336, 0.1617]], "relaxed_in": "r²SCAN+U+rVV10 (U = 1.7 eV on Mn)", "starting_structure": "a calculated one from the Materials Project"}, "values": {"magnetic_order": "antiferromagnetic", "kind_of_order_is_decided_in_this_method": true, "net_moment_μB_per_formula_unit": 0.0, "site_moments_μB": {"Mn": [4.22, -4.22]}, "list_of_orders": [{"order": "the ground state's order (spins opposed in all of the Mn–Mn pairs at 3.76 Å and none at 8.88 Å)", "energy_meV_per_magnetic_atom": -9.9}, {"order": "spins opposed in all of the Mn–Mn pairs at 3.76 Å and all at 8.88 Å", "energy_meV_per_magnetic_atom": -9.9}, {"order": "spins opposed in all of the Mn–Mn pairs at 3.76 Å and half at 8.88 Å", "energy_meV_per_magnetic_atom": -9.9}, {"order": "spins opposed in half of the Mn–Mn pairs at 3.76 Å and all at 8.88 Å", "energy_meV_per_magnetic_atom": -6.5}, {"order": "parallel spins", "energy_meV_per_magnetic_atom": 0}]}, "ground_state": {"method": "r²SCAN+U+rVV10", "program": "dft", "energy_above_hull_meV_per_atom": 0}, "notes_on_the_results": {"notes": ["By their coarse meshes of k-points, the list's energies can be several meV off.", "Spins are opposed in all of the Mn–Mn pairs at 3.76 Å and in none at 4.83 Å. The spins form alternating (010) layers, 2.9 Å apart.", "This is the lowest state found from 16 collinear starts. The list's distances and energies, per Mn, are from rougher runs with fewer k-points, on the structure relaxed from parallel spins. With the two compared states relaxed and with the full k-points, this state lies 10.1 meV per Mn below parallel spins. The list leaves out further states, from −6.5 up."]}}